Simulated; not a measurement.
{"formula": "Zr2RuPd", "space_group": "P4/mmm", "property": "Mössbauer parameters", "of": {"nucleus": "99Ru"}, "method": {"name": "r²SCAN", "program": "dft", "known_error": "In our tests its isomer shifts missed 11 measured ones by 0.06 mm/s on average, of a range of 1.9."}, "notes": ["The parameters are for atoms at rest. Velocities are for the γ ray of 89.4 keV. The coupling is eQVzz, for the excited level's tabulated quadrupole moment Q of +231 mb (Stone, IAEA, INDC(NDS)-0833, 2021).", "The isomer shift is against Ru metal, from the density at the nucleus by a straight line that is fitted to the measured shifts of 11 sites. Four of those are complex ions, which we calculated in salts of our own choice. We haven't compared this nucleus's calculated couplings with measured ones."], "structure": {"cell": {"a": 3.249, "c": 6.801}, "sites": [["Zr", "2g", 0, 0, 0.2409], ["Ru", "1c", 0.5, 0.5, 0], ["Pd", "1d", 0.5, 0.5, 0.5]], "relaxed_in": "r²SCAN", "starting_structure": "a calculated one from the Alexandria database"}, "values": {"sites": {"Ru": {"isomer_shift_mm_per_s": 0.02, "quadrupole_coupling_mm_per_s": 0.19, "Vzz_1e21_V_per_m2": 2.46, "asymmetry": 0, "Vzz_axis": "along c"}}}, "ground_state": {"method": "r²SCAN", "program": "dft", "energy_above_hull_meV_per_atom": 62, "magnetic_order": "none"}, "notes_on_the_results": {"notes": ["By Löwdin's projections, Ru's d orbitals hold 7.43 electrons, and dxy + dx²−y² − (dxz + dyz)/2 − dz² is −0.06, with z along the axis of Vzz. These counts move charge from anions to cations, so they compare only between sites with like neighbours, and to about 0.03 electron. A positive imbalance makes Vzz more positive, but uneven p orbitals, which aren't counted, often outweigh it."]}, "run_times": {"this_property": ["r²SCAN single point with electric field gradients (4 atoms, 13,750 k-points): 16 s on 16 vCPUs (AMD EPYC).", "r²SCAN single point with electric field gradients (4 atoms, 5,408 k-points): 20 s on 4 vCPUs (AMD EPYC).", "r²SCAN single point (4 atoms, 2,890 k-points): 16 s on 4 vCPUs (AMD EPYC).", "Together these used 6.7 vCPU-minutes."]}}